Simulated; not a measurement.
{"material": "amorphous SiO₂/largely crystalline HfO₂ with an oxide layer of 50% Lu and 50% Nb", "family": "dipole layers between amorphous silica and largely crystalline hafnia", "design": {"dopant": "Nb", "codopant": "Lu", "share": 50}, "added_cations_1e14_per_cm2": {"Lu": 3.63, "Nb": 3.63}, "method": "Learned potentials made this structure. NEP89 quenched the two films, and PET-MAD relaxed them, and then, with every mass set to 25 u, melted the middle of the stack at 5000 K, held it at 3200 K for 4.5 ps, cooled it to 1400 K in 9 ps and then to 100 K, and relaxed it. r²SCAN at 500 eV (PAW, Γ point, dipole correction) then relaxed it for up to 12 steps, towards 0.12 eV/Å. Atoms tagged 0 stayed where the potentials put them, and those tagged 2 moved as one body. The undoped stacks' and crystalline oxides' values were calculated beforehand in the DFT code, with the same PAW files. A threshold shift is the vacuum step of a blank, which is the same stack with a layer of HfO₂, less this stack's.", "check_against_measurements": "This method missed its check: for six elements, differences between mean shifts were 0.32 V off, where 0.25 was allowed and predicting no change gives 0.44. That supports a large change's direction, and not its size. The other quantities are unchecked. No measured shift was compared for Lu. No measured shift was compared for Nb.", "limits": "There is no silicon channel, gate metal or fixed charge, and the layer was put at the interface by hand. The potentials have no explicit long-range electrostatics. PET-MAD's energies favour large dipoles more than r²SCAN's do, so it probably exaggerates differences between layers. The slab's free faces can set its gap. The melt's height is fixed by an assumed volume for each oxide, which the added thickness mostly repeats.", "note": "This is one small glass. Its step scatters from glass to glass by 0.6 to 1.2 V, depending on the layer, so only the mean of many is a prediction. A state's shares are as the DFT code divides it among the atoms, and another division would give other shares.", "zero_of_the_shifts": "The blank only adds HfO₂ to HfO₂, which should shift nothing, yet its vacuum step lies 0.26 ± 0.05 V from that of the stack with no layer, for an unknown cause. So the zero of these shifts is unsure by about that much, and those from the blank were mostly more negative than the measured ones.", "threshold_shift_of_all_cells_V": {"mean": 0.104, "standard_error": 0.074, "cells": 128, "mean_from_the_stack_with_no_layer": 0.369}, "r2SCAN": {"vacuum_step_hafnia_less_silica_eV": -0.098, "slab_gap_eV": 3.476, "highest_filled_state_shares": {"Si": 0.0, "O": 0.96, "Hf": 0.04, "Nb": 0.0, "Lu": 0.0}, "lowest_empty_state_shares": {"Si": 0.01, "O": 0.33, "Hf": 0.02, "Nb": 0.64, "Lu": 0.01}, "threshold_shift_V": -1.734, "largest_force_left_eV_per_angstrom": 0.208, "dopants": {"Lu": {"effective_coordination_number": 4.88, "oxygen_bond_angstrom": 2.168, "share_of_its_oxygens_on_Si": 0.3, "share_of_its_oxygens_on_Hf": 0.7}, "Nb": {"effective_coordination_number": 4.49, "oxygen_bond_angstrom": 1.904, "share_of_its_oxygens_on_Si": 0.31, "share_of_its_oxygens_on_Hf": 0.5}}, "Si_O_Si_bridges": 42, "oxygens_on_one_Si": 12, "O_O_bonds": 0}, "structure_from_the_learned_potentials": {"cell_angstrom": [10.5, 10.5, 30.0], "elements": "Si O O O O Si O Si O O O O O O O O Si O O O O Si Si O Si Si Si Si O O O O O O O O O Si O O O Si Si O O O Si O Si Si Si Si O O Si O O O O O O O Si Si O O Si Si O Si O O Hf O O O Hf O O Hf O Hf Hf Hf O O O Hf Hf Hf O O O O O O O O O O O Hf O Hf Hf O O O Hf Hf O Hf O Hf O O O O O Hf Hf O O O O O Hf O O O O Hf Hf O Hf O O O O O O O Hf Hf O O O O O Nb O Lu Lu Nb O O O Lu O O Lu Nb O O O Nb O O", "tags": "111110011001101000000000011101110111111111001001100110110110101100000001212111111121211212121212122122221121111111212222212221112212211122221222111111111111111111111111", "positions_angstrom": [[2.91, 0.289, 11.365], [5.471, 5.34, 12.3], [8.602, 0.089, 14.507], [3.313, 9.557, 12.317], [4.366, 0.413, 10.596], [8.188, 0.898, 7.098], [1.486, 5.811, 5.449], [3.82, 2.06, 13.404], [2.115, 7.513, 11.493], [5.612, 6.841, 7.446], [10.018, 4.666, 8.708], [10.472, 3.137, 12.05], [0.439, 4.015, 14.752], [2.063, 1.444, 8.069], [8.686, 9.117, 10.739], [3.98, 1.221, 6.121], [5.26, 0.381, 6.691], [0.76, 6.857, 7.765], [5.217, 0.581, 8.292], [10.128, 4.132, 6.202], [8.543, 2.496, 7.425], [6.962, 6.324, 8.244], [1.515, 7.2, 6.358], [6.756, 0.891, 6.286], [4.861, 9.972, 9.4], [3.493, 7.956, 12.169], [9.892, 1.684, 11.552], [7.866, 9.146, 14.212], [9.312, 0.175, 6.124], [3.859, 3.67, 13.442], [6.316, 5.803, 9.691], [3.479, 7.484, 13.706], [3.102, 7.544, 6.572], [7.404, 7.021, 11.663], [5.263, 1.54, 13.013], [2.716, 1.609, 12.248], [6.304, 9.508, 10.044], [10.494, 4.266, 13.207], [1.88, 10.436, 10.176], [10.412, 1.448, 9.95], [4.778, 7.524, 11.267], [8.016, 4.269, 14.583], [1.259, 4.335, 6.163], [4.125, 8.691, 8.707], [1.485, 5.576, 10.069], [7.865, 5.227, 7.379], [2.407, 1.551, 6.439], [10.033, 6.993, 11.212], [1.01, 6.374, 11.39], [0.943, 5.465, 8.586], [9.067, 4.085, 7.458], [7.784, 9.158, 9.395], [8.418, 2.808, 15.256], [0.387, 9.993, 7.988], [8.786, 7.831, 11.782], [8.994, 8.286, 13.326], [1.448, 0.438, 5.743], [8.306, 1.513, 11.573], [3.27, 7.356, 18.732], [7.754, 7.709, 8.677], [3.307, 1.496, 14.849], [8.077, 10.421, 8.443], [5.988, 6.398, 11.209], [5.07, 4.7, 13.757], [0.643, 8.482, 5.806], [5.111, 9.277, 6.367], [0.287, 9.986, 6.365], [4.492, 8.036, 7.25], [2.027, 2.975, 5.705], [0.948, 0.635, 8.99], [1.867, 4.512, 7.666], [0.062, 0.735, 12.737], [8.458, 9.695, 23.012], [5.949, 6.476, 20.672], [4.577, 9.688, 24.498], [4.681, 10.401, 18.162], [7.63, 7.899, 20.139], [3.564, 9.689, 20.856], [4.486, 9.206, 15.715], [1.362, 7.067, 18.274], [5.875, 6.602, 17.448], [4.271, 7.818, 20.413], [0.624, 0.934, 24.109], [4.011, 0.955, 19.816], [7.343, 0.946, 22.729], [8.618, 6.236, 20.965], [4.282, 4.548, 19.016], [5.875, 0.941, 24.123], [9.08, 8.178, 17.112], [3.215, 6.179, 23.018], [8.175, 9.73, 20.882], [1.768, 9.681, 24.537], [3.318, 5.959, 20.955], [4.578, 6.183, 24.5], [5.734, 0.966, 15.913], [1.77, 6.178, 24.537], [3.203, 2.736, 20.795], [7.023, 6.195, 24.551], [1.773, 2.68, 24.536], [1.408, 9.461, 14.348], [4.628, 4.438, 22.535], [0.626, 7.932, 24.114], [4.624, 0.936, 22.537], [0.625, 4.431, 24.113], [2.334, 4.485, 19.85], [0.721, 5.884, 19.751], [4.581, 2.69, 24.492], [6.491, 3.972, 14.176], [7.346, 5.252, 17.701], [0.624, 0.129, 17.801], [6.116, 3.746, 16.958], [7.81, 1.008, 19.876], [9.343, 4.22, 18.102], [9.404, 4.536, 20.174], [9.87, 0.946, 22.525], [7.678, 1.522, 17.891], [9.875, 7.94, 22.53], [4.628, 7.931, 22.54], [9.828, 9.695, 24.483], [5.874, 4.441, 24.125], [8.461, 6.194, 23.018], [10.463, 6.586, 16.777], [7.346, 7.943, 22.732], [7.024, 2.692, 24.545], [7.02, 9.692, 24.542], [9.822, 0.848, 19.158], [5.496, 4.591, 20.554], [7.222, 4.392, 19.556], [2.097, 0.931, 22.721], [9.829, 6.189, 24.491], [8.668, 2.609, 20.858], [8.459, 2.695, 23.014], [3.214, 9.682, 23.02], [5.847, 8.625, 19.562], [0.114, 4.63, 16.618], [2.498, 7.132, 16.343], [9.872, 4.443, 22.529], [2.101, 7.93, 22.728], [7.345, 4.448, 22.734], [2.097, 4.431, 22.723], [0.657, 3.412, 20.184], [9.831, 2.691, 24.485], [5.876, 7.938, 24.127], [3.213, 2.683, 23.015], [0.446, 1.405, 16.024], [0.252, 8.691, 18.487], [7.61, 8.44, 15.678], [0.976, 5.441, 12.689], [8.917, 4.731, 13.333], [3.815, 0.791, 16.592], [8.372, 6.8, 18.522], [5.926, 8.825, 17.362], [6.558, 0.457, 11.942], [0.026, 0.258, 14.626], [7.89, 9.244, 18.313], [3.506, 2.091, 17.805], [1.921, 0.619, 19.295], [4.053, 5.547, 17.009], [4.634, 5.519, 15.041], [5.906, 1.625, 20.075], [0.598, 1.434, 20.722], [2.864, 8.512, 15.188], [2.35, 10.041, 16.74], [6.623, 9.387, 13.268], [8.316, 5.272, 15.846], [6.978, 2.208, 16.395], [10.171, 9.55, 16.218], [1.879, 4.829, 17.688]]}, "structure_after_r2SCAN": {"cell_angstrom": [10.5, 10.5, 30.0], "elements": "Si O O O O Si O Si O O O O O O O O Si O O O O Si Si O Si Si Si Si O O O O O O O O O Si O O O Si Si O O O Si O Si Si Si Si O O Si O O O O O O O Si Si O O Si Si O Si O O Hf O O O Hf O O Hf O Hf Hf Hf O O O Hf Hf Hf O O O O O O O O O O O Hf O Hf Hf O O O Hf Hf O Hf O Hf O O O O O Hf Hf O O O O O Hf O O O O Hf Hf O Hf O O O O O O O Hf Hf O O O O O Nb O Lu Lu Nb O O O Lu O O Lu Nb O O O Nb O O", "tags": "111110011001101000000000011101110111111111001001100110110110101100000001212111111121211212121212122122221121111111212222212221112212211122221222111111111111111111111111", "positions_angstrom": [[2.952, 0.227, 11.389], [5.371, 5.202, 12.13], [8.481, -0.18, 14.669], [3.41, 9.429, 12.224], [4.388, 0.428, 10.593], [8.188, 0.898, 7.098], [1.486, 5.811, 5.449], [3.929, 1.891, 13.519], [2.02, 7.556, 11.326], [5.612, 6.841, 7.446], [10.018, 4.666, 8.708], [10.587, 2.986, 11.892], [0.625, 3.677, 14.533], [2.063, 1.444, 8.069], [8.677, 9.056, 10.731], [3.98, 1.221, 6.121], [5.26, 0.381, 6.691], [0.76, 6.857, 7.765], [5.217, 0.581, 8.292], [10.128, 4.132, 6.202], [8.543, 2.496, 7.425], [6.962, 6.324, 8.244], [1.515, 7.2, 6.358], [6.756, 0.891, 6.286], [4.861, 9.972, 9.4], [3.456, 7.833, 11.998], [9.868, 1.566, 11.514], [7.835, 8.867, 14.201], [9.312, 0.175, 6.124], [3.946, 3.501, 13.511], [6.346, 5.731, 9.642], [3.406, 7.173, 13.449], [3.102, 7.544, 6.572], [7.377, 6.929, 11.653], [5.386, 1.393, 13.123], [2.788, 1.454, 12.394], [6.303, 9.48, 10.023], [10.621, 4.1, 13.061], [1.9, 10.476, 10.19], [10.336, 1.359, 9.898], [4.754, 7.416, 11.106], [8.128, 3.947, 14.362], [1.259, 4.335, 6.163], [4.125, 8.691, 8.707], [1.531, 5.508, 10.045], [7.865, 5.227, 7.379], [2.407, 1.551, 6.439], [9.989, 6.864, 11.123], [0.999, 6.327, 11.33], [0.943, 5.465, 8.586], [9.067, 4.085, 7.458], [7.787, 9.153, 9.386], [8.548, 2.417, 14.761], [0.387, 9.993, 7.988], [8.774, 7.729, 11.725], [9.065, 8.223, 13.252], [1.448, 0.438, 5.743], [8.277, 1.465, 11.54], [3.402, 6.61, 18.495], [7.754, 7.709, 8.677], [3.519, 1.264, 14.957], [8.077, 10.421, 8.443], [5.97, 6.304, 11.144], [5.158, 4.583, 13.635], [0.643, 8.482, 5.806], [5.111, 9.277, 6.367], [0.287, 9.986, 6.365], [4.492, 8.036, 7.25], [2.027, 2.975, 5.705], [0.948, 0.635, 8.99], [1.867, 4.512, 7.666], [-0.03, 0.539, 12.665], [8.614, 8.852, 22.794], [6.08, 5.664, 20.511], [4.733, 8.845, 24.28], [4.667, 9.554, 18.023], [7.722, 7.006, 20.069], [3.685, 8.84, 20.668], [4.571, 8.572, 15.543], [1.438, 6.423, 18.15], [5.952, 5.871, 17.306], [4.431, 7.011, 20.194], [0.779, 0.09, 23.891], [4.184, 0.148, 19.698], [7.499, 0.103, 22.51], [8.754, 5.353, 20.734], [4.393, 3.861, 18.681], [6.03, 0.098, 23.904], [9.174, 7.636, 16.961], [3.371, 5.336, 22.8], [8.359, 8.858, 20.665], [1.924, 8.838, 24.318], [3.533, 5.109, 20.722], [4.733, 5.339, 24.281], [5.964, 0.202, 15.929], [1.925, 5.335, 24.318], [3.457, 2.016, 20.579], [7.178, 5.351, 24.332], [1.928, 1.836, 24.317], [1.478, 9.151, 14.13], [4.783, 3.595, 22.316], [0.781, 7.088, 23.895], [4.779, 0.093, 22.319], [0.78, 3.588, 23.894], [2.446, 3.753, 19.543], [0.968, 5.216, 19.628], [4.736, 1.847, 24.273], [6.62, 3.921, 13.88], [7.393, 4.505, 17.517], [0.801, -0.495, 17.61], [6.495, 2.975, 16.514], [7.983, 0.028, 19.456], [9.442, 3.641, 17.948], [9.46, 3.608, 19.992], [10.026, 0.102, 22.307], [8.124, 1.012, 17.559], [10.03, 7.096, 22.311], [4.783, 7.087, 22.322], [9.983, 8.851, 24.265], [6.03, 3.598, 23.906], [8.616, 5.351, 22.799], [10.531, 6.029, 16.675], [7.501, 7.099, 22.514], [7.179, 1.849, 24.326], [7.176, 8.849, 24.323], [10.005, 0.116, 18.971], [5.509, 3.797, 20.305], [7.262, 3.597, 19.336], [2.252, 0.088, 22.503], [9.984, 5.346, 24.272], [8.828, 1.757, 20.633], [8.614, 1.852, 22.795], [3.369, 8.839, 22.801], [6.016, 7.831, 19.378], [0.138, 4.096, 16.412], [2.477, 6.643, 16.149], [10.028, 3.6, 22.31], [2.257, 7.086, 22.51], [7.501, 3.605, 22.515], [2.253, 3.587, 22.504], [0.81, 2.644, 19.864], [9.987, 1.848, 24.267], [6.032, 7.095, 23.908], [3.369, 1.839, 22.796], [0.531, 0.923, 15.88], [0.35, 8.087, 18.271], [7.661, 7.906, 15.515], [1.041, 5.362, 12.603], [9.067, 4.587, 13.208], [4.074, 0.217, 16.518], [8.333, 6.272, 18.279], [6.017, 8.094, 17.185], [6.593, 0.312, 11.956], [0.064, -0.168, 14.485], [7.963, 8.866, 18.042], [3.77, 1.396, 17.83], [2.077, -0.12, 19.136], [4.051, 5.08, 16.806], [4.79, 5.457, 14.896], [6.12, 0.686, 19.738], [0.724, 0.693, 20.548], [2.886, 8.056, 15.06], [2.48, 9.562, 16.471], [6.63, 9.158, 13.22], [8.504, 4.756, 15.745], [7.388, 1.402, 15.995], [10.245, 9.01, 15.995], [1.937, 4.242, 17.448]]}, "run_times": ["melt and quench of 2 cells with the learned potential PET-MAD, 64 runs (168 atoms): 2,389 to 7,216 s each on 4 vCPUs (AMD EPYC, Intel Xeon).", "r²SCAN relaxation, 128 runs (168 atoms): 129 to 948 s each on 16 vCPUs (AMD EPYC, Intel Xeon).", "HSE06 single point, 4 runs (168 atoms): 418 to 875 s each on 16 vCPUs (AMD EPYC, Intel Xeon)."]}